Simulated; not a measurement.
{"formula": "CdSnP2", "space_group": "I-42d", "property": "point defect", "of": {"defect": "P on Cd's site"}, "method": {"name": "DD-RSH-CAM supercell at one k-point, with the atoms held where r²SCAN+rVV10 left them after a search in PBEsol, and corrected for its size", "program": "VASP 6.6.1, with our DFT code for the band gap and the permittivities, and pydefect 0.10.1 for the correction", "known_error": "This sort of defect wasn't checked systematically, but donors' levels deeper than 0.1 eV were 0.4 eV from measured ones on average, and anion vacancies' 0.2 eV."}, "notes": ["Charges from +3 to −1 were calculated, in a supercell of 48 atoms whose images lie 11.0 Å apart. There, at one mean-value k-point, away from Γ, VASP relaxed 16 defect structures with PBEsol, and then, with r²SCAN+rVV10, the best at each charge that the defect held. A relaxation stops, often at its first step in the second functional, once it is predicted to gain under 4 meV more in the first or 8 meV in the second, and that gain is counted. One that runs out of steps may have up to 50 meV left. The size correction (after Kumagai and Oba) uses a static permittivity of 13.2 to 13.4 by axis."], "caution": "Some of these results are doubtful; see the notes after them.", "structure": {"cell": {"a": 5.91, "c": 11.553}, "sites": [["Cd", "4a", 0, 0, 0], ["Sn", "4b", 0, 0, 0.5], ["P", "8d", 0.2571, 0.25, 0.125]], "relaxed_in": "r²SCAN+rVV10", "starting_structure": "a calculated one from the Materials Project"}, "values": {"host_band_gap_eV": 1.23, "stable_charges": [3, 2, 1, 0], "transition_levels": [{"charges": "+3/+2", "above_valence_band_eV": 0.15, "below_conduction_band_eV": 1.07}, {"charges": "+2/+1", "above_valence_band_eV": 0.33, "below_conduction_band_eV": 0.9}, {"charges": "+1/0", "above_valence_band_eV": 1.17, "below_conduction_band_eV": 0.06}]}, "ground_state": {"method": "r²SCAN+rVV10", "program": "our DFT code", "energy_above_hull_meV_per_atom": 0, "magnetic_order": "none"}, "notes_on_the_results": {"notes": ["VASP then ran DD-RSH-CAM on five of the defect's structures and on the perfect cell, with the atoms held. Those are the states that were stable in r²SCAN or might become so, and the hybrid hasn't tested any other charge. The valence-band top is the perfect cell's highest level, moved by r²SCAN's step from its k-point to the true top, and the gap of 1.2 eV is DD-RSH-CAM's by our DFT code. These values leave out spin–orbit coupling, which hardly changes the ground state's gap. DD-RSH-CAM's share of exact exchange falls from 100% at short range to 10% at long range, which is the inverse of the crystal's electronic permittivity, and is half way between at 0.4 Å.", "As the Fermi level rises through the gap, the defect's charge goes from +3 to +2, then +1, then 0. (+3/+2) lies 0.15 eV above the valence-band top and 1.07 eV below the conduction-band bottom. (+2/+1) lies 0.33 eV above the valence-band top and 0.90 eV below the conduction-band bottom. (+1/0) lies 1.17 eV above the valence-band top and 0.06 eV below the conduction-band bottom. No negative state was found to be stable in the gap (though the crossing (0/−1) lies only 0.02 eV inside the conduction band).", "Counting from the valence-band top, the study from r²SCAN+rVV10's energies, in HSE06's gap of 1.2 eV, has (+3/+2) at 0.05 eV; (+2/+1) at 0.27 eV; (+1/0) at 1.02 eV; (0/−1) at 1.15 eV. That puts (+3/+2) 1.15 eV, (+2/+1) 0.93 eV, (+1/0) 0.18 eV and (0/−1) 0.05 eV below HSE06's conduction-band bottom.", "At a charge of +3, it has 4 P at 2.29 Å, where Cd had 4 P at 2.56 Å. At a charge of +2, with one unpaired electron and 59% of the atoms' spin on three P, it has 4 P at 2.29 to 2.46 Å, where Cd had 4 P at 2.56 Å. At a charge of +1, it has 4 P at 2.30 to 2.55 Å, where Cd had 4 P at 2.56 Å. At a charge of 0, with one unpaired electron and 50% of the atoms' spin on two P, it has 4 P at 2.28 to 2.52 Å, where Cd had 4 P at 2.56 Å, and lies 0.4 Å off the site.", "That near the valence-band top, and at so high a charge, (+3/+2) may not lie in the gap at all, given the error of the correction for the cell's size.", "Places off the site weren't searched at a charge of +3, and so small an ion may lie lower at one. Only the nearest neighbours are listed, so longer bonds may be left out.", "The charge +2 is stable by only 0.09 eV, which is within this method's error, so it may not be stable at all.", "The remaining notes are on the crystal's structure and ground state.", "At its size, the gap in r²SCAN+rVV10 is typically 20 to 40% too narrow, by our tests, and can be under half the real one."]}, "run_times": {"this_property": ["Our DFT code, r²SCAN DFPT permittivity and Born charges with their ground state (8 atoms, 147 k-points, 147-point k-mesh for the density and further k-points of its own for the field's response): 35 s on 16 vCPUs (AMD EPYC).", "Our DFT code, RPA@r²SCAN dielectric matrix at one q-point with its ground state (8 atoms, 4 k-points, 842 empty bands, 150 eV screening cutoff): 15 s on 16 vCPUs (AMD EPYC).", "Our DFT code, DD-RSH-CAM single point (8 atoms, 75 k-points): 38 s on 16 vCPUs (AMD EPYC).", "Our DFT code, r²SCAN single point, 2 runs (8 atoms): 8 s (75 k-points) and 13 s (200 k-points) on 4 vCPUs (AMD EPYC).", "Our DFT code, r²SCAN single point with band energies, 3 runs (8 atoms): from 8 s (5×5×5 k-mesh, bands at 4 k-points) to 20 s (147 k-points, bands at 70 k-points) on 4 vCPUs (AMD EPYC), summing to 37 s.", "Our DFT code, HSE06 single point (8 atoms, 75 k-points): 27 s on 16 vCPUs (AMD EPYC).", "Our DFT code, r²SCAN DFPT Γ-point phonons, permittivity and Born charges with their ground state (8 atoms, 147 k-points, 147-point k-mesh for the density and further k-points of its own for the field's response): 46 s on 16 vCPUs (AMD EPYC).", "pydefect, finite-size charge corrections, 21 runs: 1 to 3 s each on 4 vCPUs (AMD EPYC), summing to 43 s.", "Its runs, timed or not, include those on the perfect crystal, and the semilocal search for the defect's structures."]}}